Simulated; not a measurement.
{"formula": "TiAu4Al", "space_group": "C2/m", "property": "plasma frequency and Fermi velocity", "method": {"name": "r²SCAN", "program": "The DFT code and BoltzTraP2 26.3.1", "known_error": "In our tests on 28 metals, its plasma frequencies missed the measured ones by 13% in the median and were mostly too high, most of all in the magnets Fe and FeSn, at 1.7 and 2.6 times the measured."}, "notes": ["BoltzTraP2 interpolated the bands from 4466 irreducible k-points. The sums over the Fermi surface are at 300 K, without spin–orbit coupling. The plasma frequency is Drude's, unscreened. All electrons are taken to have one mean free path λ, which isn't calculated. Correlations that make electrons heavier are left out."], "values": {"plasma_frequency_eV": 2.61, "rms_fermi_velocity_1e5_m_per_s": 4.02, "resistivity_times_mean_free_path_1e-16_ohm_m2": 32.6, "lowest_plasma_frequency_eV": 1.73, "highest_plasma_frequency_eV": 3.63, "resistivity_times_mean_free_path_along_best_axis_1e-16_ohm_m2": 19.3, "resistivity_times_mean_free_path_along_worst_axis_1e-16_ohm_m2": 65.8}, "structure": {"cell": {"a": 9.153, "b": 3.474, "c": 6.713, "beta": 110.87}, "sites": [["Ti", "2a", 0, 0, 0], ["Au", "4i", 0.3343, 0, 0.1683], ["Au", "4i", 0.3427, 0, 0.6664], ["Al", "2c", 0, 0, 0.5]], "relaxed_in": "r²SCAN", "starting_structure": "a calculated one from the Alexandria database"}, "ground_state": {"method": "r²SCAN", "program": "dft", "energy_above_hull_meV_per_atom": 19, "magnetic_order": "none"}, "notes_on_the_results": {"notes": ["The plasma frequency is 3.63 eV along b, 2.08 along c and 1.73 normal to the bc plane, with a root mean square of 2.61. On their own k-mesh, these sums have 0.27 states per eV and atom at the Fermi level.", "The resistivity times λ is 19.3 × 10⁻¹⁶ Ω m² along b, 40.1 at 4° from c and 65.8 at 4° from the normal to the bc plane, with a harmonic mean of 32.6.", "The remaining notes are on the crystal's structure and ground state.", "The crystal lies 19 meV per atom above another structure of this formula, one built by analogy with a form of TiTc₄Al, in space group Cmmm."]}, "run_times": {"this_property": ["r²SCAN single point with band energies, 9 runs (6 atoms, 480 k-points): from 7 s (bands at 224 k-points) to 18 s (bands at 1,488 k-points) on 16 vCPUs (AMD EPYC), summing to 1.8 min.", "BoltzTraP2, band interpolation and Boltzmann transport, 3 runs (6 atoms, 3 bands): from 5 s (573 irreducible k-points) to 16 s (1,593 irreducible k-points) on 4 vCPUs (AMD EPYC), summing to 27 s.", "BoltzTraP2, band interpolation and Boltzmann transport (6 atoms, 3 bands, 4,466 irreducible k-points): 38 s on 32 vCPUs (AMD EPYC).", "Together these used 50 vCPU-minutes."]}}